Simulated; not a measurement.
{"formula": "Ag2MnPuO6", "space_group": "R-3", "property": "effective masses", "method": {"name": "r²SCAN without spin–orbit coupling or phonons, as the bare bands' conductivity masses, averaged over each edge's carriers at 300 K", "program": "The DFT code and BoltzTraP2 26.3.1"}, "notes": ["A carrier's mass is the harmonic mean over directions.", "The distance to the next band is the least at one k-point, among the states within 0.1 eV of the edge.", "A density-of-states mass is that of one band with both spins which would hold as many carriers.", "The moments are held in their order, which a real crystal may have lost at 300 K. Another order, even of nearly the same energy, can halve or double a heavy mass.", "In reality an actinide's 5f bands are much changed by spin–orbit coupling and by correlation, which are left out, so the figures for any edge that is made of them are only a rough guide.", "Coordinates of k are in the reciprocal axes of the conventional cell.", "The remaining notes are on the crystal's structure and ground state.", "A partly filled 5f shell has several states in r²SCAN, and a calculation can end in one that is up to 0.1 eV per atom above the lowest, with another gap and another ranking of the magnetic orders.", "r²SCAN puts the filled 5f levels of plutonium too high and the empty ones too low, so the real gap may be much wider than r²SCAN's, as it was by 1.5 to 2 eV in our tests of three dioxides.", "The ground state's two gaps alone don't show whether spin–orbit coupling has inverted the bands.", "With spin–orbit coupling a gap in r²SCAN is usually too narrow, unless the bands are inverted, so it needn't be nearer the real one than the gap without.", "r²SCAN can choose the wrong magnetic order, or give one to a crystal that really has none."], "caution": "Some of these results are doubtful; see the notes after them.", "values": {"electron_mass_mₑ": 2.2, "electron_masses_by_direction_mₑ": {"in the ab plane": 2.3, "along c": 2.0}, "electron_density_of_states_mass_mₑ": 4.3, "effective_density_of_conduction_states_at_300_K_per_cm3": 2.3e+20, "conduction_bottom_at": "near k = (0.12, 0.03, 1.28)", "distance_to_the_next_conduction_band_of_its_spin_eV": 0.0, "distance_to_the_conduction_bottom_of_the_other_spin_eV": 0.93, "hole_mass_mₑ": 3.8, "hole_masses_by_direction_mₑ": {"in the ab plane": 4.1, "along c": 3.4}, "hole_density_of_states_mass_mₑ": 6.9, "effective_density_of_valence_states_at_300_K_per_cm3": 4.5e+20, "valence_top_at": "zone-boundary point k = (0, 0.5, 1)", "distance_to_the_next_valence_band_of_its_spin_eV": 0.11, "distance_to_the_valence_top_of_the_other_spin_eV": 0.39}, "structure": {"cell": {"a": 5.47, "c": 13.715}, "sites": [["Ag", "6c", 0, 0, 0.25], ["Mn", "3a", 0, 0, 0], ["Pu", "3b", 0, 0, 0.5], ["O", "18f", 0.0169, 0.4288, 0.7461]], "relaxed_in": "r²SCAN", "starting_structure": "a calculated one from the Alexandria database"}, "ground_state": {"method": "r²SCAN", "program": "dft", "energy_above_hull_meV_per_atom": 101, "magnetic_order": "ferromagnetic"}, "notes_on_the_results": {"notes": ["Spin–orbit coupling, which is left out, takes much of r²SCAN's gap, so the real masses may be far from these, and even several times lighter.", "HSE06 puts the conduction bottom at zone-boundary point k = (0, 0, 1.5), so the electrons' masses may differ from these.", "HSE06 puts the valence top near k = (0, 0.5, 0.25), so the holes' masses may differ from these.", "The gap of these bands, 0.27 eV, is well under HSE06's, 1.11, so their edges may be other states than the real ones, or have other shapes.", "The real crystal may be a metal, without these band edges.", "The remaining notes are on the crystal's structure and ground state.", "The crystal's relaxation began in space group P-1 with 10 atoms in the primitive cell, and ended within 0.03 Å of the higher symmetry of space group R-3.", "The ground state's moments on plutonium are the spins alone, without the orbital moments that spin–orbit coupling brings. The real moments on plutonium, and their order, may be quite different, or they may vanish."], "on_the_method": {"known_error": "We have no test on magnets or on bands as narrow as its holes', whose masses depend strongly on the functional, and whose real carriers often hop as small polarons."}}, "run_times": {"this_property": ["r²SCAN single point with band energies, 6 runs (10 atoms, 8×8×8 k-mesh, spin-polarised): from 13 s (bands at 1 k-point) to 57 s (bands at 320 k-points) on 16 vCPUs, summing to 3.7 min.", "BoltzTraP2, band interpolation and Boltzmann transport (10 atoms, 9 bands, 591 irreducible k-points): 18 s on 4 vCPUs (Intel Xeon).", "Together these used 60 vCPU-minutes."]}}